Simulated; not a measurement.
{"formula": "SrZn2N2", "space_group": "P-3m1", "property": "phonon spectrum", "method": {"name": "harmonic phonons by finite displacements in r²SCAN", "program": "The DFT code for the forces and phonopy 4.13 for the interpolation, with our own scripts for the force constants and sums", "known_error": "In our tests of r²SCAN on insulators without moments, the highest optical frequency at Γ, without any longitudinal shift, was typically 1.3% from the measured one (91 crystals) and the entropy at 298 K 1.2% (62), with nine in ten within about 6 and 4%, but one soft polar mode was 30% too low."}, "notes": ["The force constants are from frozen waves at 8 distinct wavevectors, on a superlattice that is at least 12 Å across.", "The LO–TO splitting is from Born charges and ε∞ found by perturbation theory with r²SCAN.", "The optical frequencies at Γ are without the shift of the longitudinal modes.", "The sums over the modes are given whether or not the crystal survives to each temperature, and leave out anharmonicity and thermal expansion.", "An instability between the calculated wavevectors could be missed, as could a weak one to a uniform strain.", "The Debye temperature is that of a Debye spectrum with the same mean frequency, and can lie far from the usual one, which rests on the sound waves.", "The dispersion's lines are in the reciprocal axes of the conventional cell, and run from Γ up to the wave that doubles the primitive cell. A point with * is interpolated, which is least sure for the lowest branches, and can make a real mode imaginary. At ζ = 0 the longitudinal modes have their shift for that direction."], "caution": "The crystal's structure or ground state is in some doubt; see the notes after the results.", "values": {"has_imaginary_modes": false, "highest_frequency_cm-1": 523, "optical_frequencies_at_gamma_cm-1": [129, 129, 153, 153, 205, 210, 304, 338, 338, 371, 371, 472], "highest_longitudinal_frequency_at_gamma_cm-1": 520, "frequencies_at_zone_boundary_cm-1": {"A": [87, 87, 90, 90, 148, 156, 161, 161, 232, 355, 355, 359, 359, 480, 492], "L": [90, 98, 140, 146, 149, 184, 195, 226, 247, 333, 382, 383, 416, 500, 514], "M": [108, 109, 127, 135, 137, 188, 219, 230, 233, 364, 372, 394, 407, 495, 516]}, "dispersion_cm-1": {"(ζ, 0, 0)": {"ζ = 0": [0, 0, 0, 129, 131, 153, 153, 205, 210, 304, 338, 371, 371, 472, 520], "ζ = 1/8*": [48, 49, 81, 128, 132, 161, 161, 208, 212, 298, 348, 378, 405, 463, 522], "ζ = 1/4": [82, 87, 125, 128, 148, 163, 174, 216, 220, 311, 370, 392, 436, 461, 523], "ζ = 3/8*": [101, 109, 123, 129, 147, 184, 200, 225, 232, 337, 388, 403, 404, 488, 519], "ζ = 1/2": [108, 109, 127, 135, 137, 188, 219, 230, 233, 364, 372, 394, 407, 495, 516]}, "(ζ, ζ, 0)": {"ζ = 0": [0, 0, 0, 129, 131, 153, 153, 205, 210, 304, 338, 371, 371, 472, 520], "ζ = 1/6*": [79, 112, 123, 124, 160, 166, 182, 219, 221, 314, 388, 401, 437, 462, 519], "ζ = 1/4": [85, 112, 117, 152, 169, 193, 203, 223, 226, 332, 377, 429, 455, 477, 511], "ζ = 1/3*": [80, 112, 112, 166, 191, 191, 202, 225, 225, 347, 347, 452, 478, 478, 502], "ζ = 1/2": [108, 109, 127, 135, 137, 188, 219, 230, 233, 364, 372, 394, 407, 495, 516]}, "(0, 0, ζ)": {"ζ = 0": [0, 0, 0, 129, 129, 153, 153, 205, 247, 338, 338, 371, 371, 472, 492], "ζ = 1/8*": [25, 25, 42, 126, 126, 155, 155, 203, 244, 340, 340, 370, 370, 473, 492], "ζ = 1/4*": [48, 48, 82, 117, 117, 158, 158, 195, 238, 344, 344, 367, 367, 476, 492], "ζ = 3/8*": [70, 70, 104, 104, 119, 160, 160, 179, 233, 350, 350, 363, 363, 478, 492], "ζ = 1/2": [87, 87, 90, 90, 148, 156, 161, 161, 232, 355, 355, 359, 359, 480, 492]}}, "density_of_states": {"bin_width_cm-1": 40, "percent_of_modes": [0, 2, 14, 14, 14, 14, 1, 1, 7, 10, 7, 4, 11, 1]}, "mean_frequency_cm-1": 263, "mean_frequency_by_element_cm-1": {"Sr": 151, "Zn": 170, "N": 412}, "debye_temperature_of_the_mean_frequency_K": 504, "widest_gap_cm-1": 51, "branch_groups": [{"branches": 9, "range_cm-1": [0, 247], "kinetic_energy_percent": {"Zn": 64, "Sr": 33}}, {"branches": 6, "range_cm-1": [298, 523], "kinetic_energy_percent": {"N": 95}}], "zero_point_energy_meV_per_atom": 48.9, "vibrational_free_energy_meV_per_atom": {"50 K": 49, "100 K": 47, "200 K": 34, "298 K": 13, "600 K": -93, "1000 K": -291}, "vibrational_entropy_J_per_K_mol_atoms": {"50 K": 1.7, "100 K": 6.8, "200 K": 17.0, "298 K": 24.9, "600 K": 40.9, "1000 K": 53.4}, "isochoric_heat_capacity_J_per_K_mol_atoms": {"50 K": 4.2, "100 K": 10.9, "200 K": 18.3, "298 K": 21.3, "600 K": 23.9, "1000 K": 24.6}, "isochoric_specific_heat_at_298_K_J_per_g_K": 0.433, "mean_on_site_force_constant_N_per_m": {"Sr": 131, "Zn": 129, "N": 145}, "rms_displacement_along_one_axis_at_298_K_Å": {"Sr": 0.074, "Zn": 0.08, "N": 0.073}, "rms_displacement_along_one_axis_at_0_K_Å": {"Sr": 0.038, "Zn": 0.042, "N": 0.056}, "rms_displacement_by_axis_at_298_K_Å": {"Sr": {"c": 0.08, "perpendicular to c": 0.07}, "Zn": {"c": 0.076, "perpendicular to c": 0.081}, "N": {"c": 0.077, "perpendicular to c": 0.071}}}, "structure": {"cell": {"a": 3.528, "c": 6.224}, "sites": [["Sr", "1a", 0, 0, 0], ["Zn", "2d", "1/3", "2/3", 0.3714], ["N", "2d", "1/3", "2/3", 0.7232]], "relaxed_in": "r²SCAN", "starting_structure": "a calculated one from the Materials Project"}, "ground_state": {"method": "r²SCAN", "program": "dft", "energy_above_hull_meV_per_atom": 0, "magnetic_order": "none"}, "notes_on_the_results": {"notes": ["The zone's boundary is listed only where a wave doubles the cell. The softest mode there has 91% of its kinetic energy on Zn, and moves the atoms mostly perpendicular to c. Zn moves furthest.", "The remaining notes are on the crystal's structure and ground state.", "Learned potentials relaxed some other structures of this formula and put them higher, and DFT didn't calculate them, so one may still be lower.", "At its size, the gap in r²SCAN is typically 20 to 40% too narrow, by our tests, and can be under half the real one."]}, "run_times": {"this_property": ["r²SCAN single point, 7 runs (5 atoms, 864 k-points): 24 to 38 s each on 4 vCPUs (AMD EPYC), summing to 3.2 min.", "r²SCAN single point, 34 runs: from 13 s (10 atoms, 432 k-points) to 36 s (20 atoms, 216 k-points) on 16 vCPUs (AMD EPYC), summing to 13 min.", "r²SCAN DFPT permittivity and Born charges with their ground state (5 atoms, 375 k-points, 1,029-point k-mesh for the density and further k-points of its own for the field's response): 49 s on 4 vCPUs (Intel Xeon 6975P-C).", "phonopy, phonon spectrum and thermal properties from given force constants (5 atoms): 2 s on 4 vCPUs (Intel Xeon).", "phonopy, phonon density of states from given force constants (5 atoms): 2 s on 4 vCPUs (Intel Xeon).", "phonopy, phonon dispersion from given force constants (5 atoms): 1 s on 4 vCPUs (Intel Xeon).", "Together these used 3.6 vCPU-hours."]}}